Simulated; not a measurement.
{"formula": "YAu4Sb", "space_group": "F-43m", "property": "electric field gradients and quadrupole couplings", "method": {"name": "r²SCAN", "program": "dft", "known_error": "These runs use's own PAW data, which differ from the ground state's."}, "notes": ["The gradients are for atoms at rest. Vzz is the tensor's principal value of largest size. A coupling is the size of eQVzz/h, for the isotope's tabulated quadrupole moment Q (Stone, IAEA, INDC(NDS)-0833, 2021).", "Spin–orbit coupling is left out, which can move the gradients at and beside Au and Sb. In our tests it moved some heavy elements' by next to nothing, and Bi's in Bi₂Se₃ by over half."], "values": {"sites": {"Y": {"Vzz_1e21_V_per_m2": 0.0}, "Au": {"Vzz_1e21_V_per_m2": -24.6, "asymmetry": 0.0, "Vzz_axis": "along ⟨111⟩", "isotope": "197Au", "quadrupole_coupling_size_MHz": 326, "highest_NQR_line_MHz": 163}, "Sb": {"Vzz_1e21_V_per_m2": 0.0}}}, "structure": {"cell": {"a": 7.93}, "sites": [["Y", "4a", 0, 0, 0], ["Au", "16e", 0.6251, 0.6251, 0.6251], ["Sb", "4c", 0.25, 0.25, 0.25]], "relaxed_in": "r²SCAN", "starting_structure": "a calculated one from the Alexandria database"}, "ground_state": {"method": "r²SCAN", "program": "dft", "energy_above_hull_meV_per_atom": 121, "magnetic_order": "none"}, "notes_on_the_results": {"notes": ["Among the atoms of Au, Vzz lies along 4 different directions.", "By Löwdin's projections in the DFT code, Au's d orbitals hold 9.70 electrons, and dxy + dx²−y² − (dxz + dyz)/2 − dz² is +0.01, with z along the axis of Vzz. These counts move charge from anions to cations, so they compare only between sites with like neighbours, and to about 0.03 electron. A positive imbalance makes Vzz more positive, but uneven p orbitals, which aren't counted, often outweigh it.", "The gradient at Au is less sure than the known error says. Those of linear gold(I) were 11 to 38% too small, and those of square-planar gold(III) up to 1.9 mm/s off, most of all where the measured one is near zero.", "The remaining notes are on the crystal's structure and ground state.", "Spin–orbit coupling takes the ground state's density of states at the Fermi level from 0.14 to 0.18 per eV per atom."]}, "run_times": {"this_property": ["r²SCAN single point with electric field gradients (6 atoms, 15×15×15 k-mesh): 61 s on 4 vCPUs (Intel Xeon).", "r²SCAN single point with electric field gradients on a coarser k-mesh as a check (6 atoms, 12×12×12 k-mesh): 33 s on 4 vCPUs (Intel Xeon).", "r²SCAN single point (6 atoms, 9×9×9 k-mesh): 16 s on 4 vCPUs (Intel Xeon).", "Together these used 7.3 vCPU-minutes."]}}